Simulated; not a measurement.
{"formula": "C3H5N7O7", "space_group": "Pc", "property": "refractive index and optical absorption", "method": {"name": "r²SCAN+rVV10 by independent particles, moved to HSE06's gap, without excitons, local fields, phonons or spin–orbit coupling", "program": "dft", "known_error": "In our tests on three crystals of molecules or rare-gas atoms the refractive index was 6 to 9% too high, partly because their relaxed cells are denser than the measured ones."}, "notes": ["Local fields, which are strong in a molecule or a molecular ion, would lower the index most along its bonds, and can halve the birefringence, though they hardly changed a carbonate's.", "The onsets rest on HSE06's gap, which is too narrow in such crystals, and leave out excitons, which lower a real edge and so take back much of that error, or reverse it. In our two tests, that gap lay 0.3 and 0.4 eV above the measured edge of absorption.", "Coordinates of k are in the reciprocal axes of the conventional cell.", "The remaining notes are on the crystal's structure and ground state.", "In a crystal of molecules, the gap in r²SCAN+rVV10 was typically 35 to 45% narrower than by G₀W₀ in our tests."], "values": {"refractive_index_at_long_wavelengths": 1.83, "electronic_permittivity": 3.35, "refractive_index_at_589_nm": 1.9, "refractive_index_at_589_nm_by_polarisation": {"at 44° from c": 1.7, "at 18° from a": 1.96, "along b": 2.04}, "birefringence_at_long_wavelengths": 0.312, "birefringence_at_589_nm": 0.339, "abbe_number": 14, "onset_of_direct_absorption_at_1_per_μm_eV": 3.64, "onset_above_band_gap_eV": 0.01, "onset_of_direct_absorption_at_10_per_μm_eV": 3.69, "direct_absorption_at_589_nm_per_μm": 0, "efficiency_of_an_ideal_solar_cell_0.5_μm_thick_by_direct_absorption_percent": 0.8}, "structure": {"cell": {"a": 4.901, "b": 9.988, "c": 9.595, "beta": 116.02}, "sites": [["C", "2a", 0, 0.0049, 0], ["C", "2a", 0.118, 0.1319, 0.031], ["C", "2a", 0.2644, 0.212, 0.5745], ["H", "2a", 0.5634, 0.5025, 0.1853], ["H", "2a", 0.5871, 0.426, 0.3491], ["H", "2a", 0.6506, 0.2716, 0.1969], ["H", "2a", 0.7737, 0.0347, 0.4394], ["H", "2a", 0.8867, 0.4911, 0.8522], ["O", "2a", 0.0101, 0.2047, 0.7188], ["O", "2a", 0.1243, 0.3576, 0.0109], ["O", "2a", 0.1366, 0.4012, 0.6684], ["O", "2a", 0.4323, 0.3983, 0.4959], ["O", "2a", 0.4609, 0.2034, 0.4031], ["O", "2a", 0.6893, 0.2549, 0.9107], ["O", "2a", 0.8221, 0.3355, 0.2463], ["N", "2a", 0.1333, 0.2777, 0.6585], ["N", "2a", 0.2477, 0.0728, 0.5686], ["N", "2a", 0.3902, 0.274, 0.4894], ["N", "2a", 0.4227, 0.1265, 0.1138], ["N", "2a", 0.5061, 0.0034, 0.1399], ["N", "2a", 0.7032, 0.4502, 0.2841], ["N", "2a", 0.9663, 0.2562, 0.9817]], "relaxed_in": "r²SCAN+rVV10", "starting_structure": "a measured one from the Crystallography Open Database"}, "ground_state": {"method": "r²SCAN+rVV10", "program": "dft", "energy_above_hull_meV_per_atom": 700, "magnetic_order": "none"}, "notes_on_the_results": {"notes": ["Every transition is moved up by 0.95 eV, which makes the least direct gap 3.64 eV, as in HSE06. That is also its band gap, to within 0.02 eV.", "The transition across r²SCAN+rVV10's least direct gap, at a point near k = (0.31, 0.5, −0.29), is weak: its Kane energy 2|p|²/m is 0.05 eV, as a mean over polarisations. The first transition at that point whose mean Kane energy is 1 eV or more lies 2.06 eV higher. But absorption is strong just above that gap, so the transition across the least direct gap doesn't describe the edge.", "Up to 11 eV, the mean ε₂, smoothed by 0.1 eV, has 5 peaks, of which the lowest in energy and the most prominent are 5.0 at 4.1 eV, 3.5 at 5.6 eV, 2.4 at 6.4 eV and 1.5 at 8.1 eV."]}, "run_times": {"this_property": ["HSE06 single point with band energies (44 atoms, 24 k-points, bands at 6 k-points): 1.8 min on 16 vCPUs (Intel Xeon).", "r²SCAN+rVV10 single point with independent-particle optics (44 atoms, 54 k-points, 198 bands, k·p interpolation between the k-points): 41 s on 16 vCPUs (AMD EPYC).", "r²SCAN+rVV10 single point with independent-particle optics (44 atoms, 54 k-points, 1 k-point for the optics, 62 empty bands): 34 s on 16 vCPUs (AMD EPYC).", "Together these used 49 vCPU-minutes."]}}